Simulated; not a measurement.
{"formula": "KAlP2S7", "space_group": "C2", "property": "effective masses", "method": {"name": "r²SCAN without spin–orbit coupling or phonons, as the bare bands' conductivity masses, averaged over each edge's carriers at 300 K", "program": "Our DFT code and BoltzTraP2 26.3.1", "known_error": "In our tests against HSE06 with spin–orbit coupling, r²SCAN's mean masses were 8% off for the electrons of 12 semiconductors and 13% off for the holes of nine, which were mostly too light."}, "notes": ["A carrier's mass is the harmonic mean over directions.", "The distance to the next band is the least at one k-point, among the states within 0.1 eV of the edge.", "Coordinates of k are in the reciprocal axes of the conventional cell.", "The remaining notes are on the crystal's structure and ground state.", "The gap in r²SCAN is typically 20 to 30% too narrow, by our tests."], "values": {"electron_mass_mₑ": 1.3, "electron_masses_by_direction_mₑ": {"at 9° from [101]": 0.54, "along b": 4.0, "at 24° from c": 4.7}, "electron_density_of_states_mass_mₑ": 3.1, "effective_density_of_conduction_states_at_300_K_per_cm3": 1.4e+20, "conduction_bottom_at": "Γ", "distance_to_the_next_conduction_band_eV": 0.18, "hole_mass_mₑ": 2.9, "hole_masses_by_direction_mₑ": {"at 2° from the normal to the bc plane": 2.0, "at 2° from c": 3.2, "along b": 4.8}, "hole_density_of_states_mass_mₑ": 4.2, "effective_density_of_valence_states_at_300_K_per_cm3": 2.1e+20, "valence_top_at": "near k = (0, 0.33, 0)", "distance_to_the_next_valence_band_eV": 0.11}, "structure": {"cell": {"a": 8.559, "b": 9.685, "c": 6.43, "beta": 97.01}, "sites": [["K", "2a", 0, 0, 0], ["Al", "2b", 0, 0.602, 0.5], ["P", "4c", 0.2029, 0.2561, 0.5758], ["S", "2b", 0, 0.1276, 0.5], ["S", "4c", 0.147, 0.4299, 0.7236], ["S", "4c", 0.1631, 0.6298, 0.2235], ["S", "4c", 0.1805, 0.7733, 0.6773]], "relaxed_in": "r²SCAN", "starting_structure": "a calculated one from the Open Quantum Materials Database"}, "ground_state": {"method": "r²SCAN", "program": "our DFT code", "energy_above_hull_meV_per_atom": 0, "magnetic_order": "none"}, "repeats": [{"of": "a calculation of effective masses", "report": ["Carrier masses, on the structure that our DFT code relaxed, by BoltzTraP2 on VASP's bands in r²SCAN without spin–orbit coupling, whose gap is 2.94 eV. They are averaged over the carriers in all of a band edge's valleys at 300 K, with one relaxation time. Below, k is in the reciprocal axes of the conventional cell.", "Electrons, whose edge lies at Γ: 0.54 mₑ at 9° from [101], 3.87 along b and 4.67 at 24° from c, with a harmonic mean of 1.29. Their density-of-states mass, with all bands and valleys, is 3.01 mₑ. At the edge's own wavevector, the next band lies 0.51 eV higher. Among the states within 0.1 eV of the edge, that vertical distance falls to about 0.18 eV.", "Holes, whose edge lies at a point near k = (0, 0.33, 0): 2.00 mₑ at 2° from the normal to the bc plane, 3.16 at 2° from c and 4.82 along b, with a harmonic mean of 2.93. Their density-of-states mass, with all bands and valleys, is 4.17 mₑ. At the edge's own wavevector, the next band lies 0.24 eV lower. Among the states within 0.1 eV of the edge, that vertical distance falls to about 0.11 eV.", "Each run chooses its own uniform k-mesh, which here has 240 points, so part of any difference from another run may be the mesh's."], "run_times": {"this_calculation": ["BoltzTraP2, band interpolation and Boltzmann transport (11 atoms, 5 bands, 598 irreducible k-points): 7 s on 4 vCPUs (AMD EPYC)."]}}], "run_times": {"this_property": ["Our DFT code, r²SCAN single point with band energies, 5 runs (11 atoms, 36 k-points): from 9 s to 19 s (both of those: bands at 320 k-points) on 16 vCPUs, summing to 67 s.", "Our DFT code, r²SCAN single point with band energies (11 atoms, 36 k-points, bands at 1 k-point): 12 s on 4 vCPUs (Intel Xeon).", "BoltzTraP2, band interpolation and Boltzmann transport (11 atoms, 5 bands, 598 irreducible k-points): 7 s on 4 vCPUs (AMD EPYC).", "Together these used 19 vCPU-minutes."]}}